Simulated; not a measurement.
{"material": "Co(0001) on NaCl(110) (rock salt structure)", "family": "metal films on oxides and halides", "design": {"metal": "Co(0001)", "substrate": "NaCl(110)"}, "interface": "Co(0001) on NaCl(110) (rock salt structure)", "metal_structure": "hcp", "model": "A clean film on a clean face, at 0 K. It is strained to a common cell with at least six of its atoms to a layer, and never to a smaller one or a multiple of that, even where the two lattices match, so it usually meets the face at many different sites. The work of adhesion is the work to part them, or twice the metal's surface energy if that is less. The contact angle follows from it by the Young–Dupré equation.", "method": "r²SCAN+rVV10 with PAW at 450 eV, in the DFT code. The learned potential PET-MAD searched for the face's reconstruction and the film's placing, and DFT relaxed the lowest that it found, with the ceramic's lower half held and the film's outer layers rigid. There is no dipole correction. Each material's crystal and surface energy, and an insulator's band edges, were calculated once beforehand, and aren't among this design's timed runs.", "check_against_measurements": {"summary": "The work of adhesion was compared with published wetting, mostly read at second hand (Harding 1970, Ogino 1973, Li 1992, Gladkikh 2015, and others). Nearly all is of liquid drops, whose works were divided by 0.78, the median ratio of the liquids' measured tensions to the calculated surface energies. On 46 pairs, changes were 0.73 J/m² off, against 0.84 for predicting none, but changes of substrate alone were no better than predicting none, and Fe, Co and Ni on silica came out about 1 J/m² too low. So the least change is supported only for a change of metal. A single contact angle, fitted to all pairs, does better, at 0.60. Pairs that reacted in the laboratory were left out, though some are allowed here, such as Ti on MgO. The angle was not scored, and the height and the barrier are unchecked. Three pairs that were found later, on Y₂O₃ and BaTiO₃, were missed by 0.4 to 0.6 J/m², and leave those figures nearly as they are. Only 16 of the listed crystals were compared, so the rest are unchecked, as are films of Sb, Bi and compounds.", "properties": {"work of adhesion": {"bar": "missed, with an error in a change of 0.73 J/m² where at most 0.45 was allowed, and 73% of signs right where 80% were needed", "least_change_taken_as_resolved": "0.8 J/m²"}}, "failed": {"a work of adhesion's change between two substrates": "an error in a change of 0.68 J/m², against a bar of 0.45 and 0.60 for predicting no change"}}, "warnings": ["The pair was screened for reactions by a potential with no spin, which can miss this metal's."], "work_of_adhesion_J_per_m2": 0.62, "work_to_part_J_per_m2": 0.62, "work_to_part_before_sides_relax_J_per_m2": 0.69, "work_to_part_by_PET_MAD_J_per_m2": 0.58, "given_back_as_sides_relax_J_per_m2": {"film": 0.05, "ceramic": 0.01}, "contact_angle_degrees": 139, "metal_surface_energy_J_per_m2": 2.55, "ceramic_surface_energy_mean_of_both_faces_J_per_m2": 0.47, "first_layer_above_highest_ceramic_atom_angstrom": 2.43, "first_layer_to_nearest_ceramic_atom": {"Co–Na": {"least_angstrom": 2.81, "mean_angstrom": 3.29, "film_atoms": 16, "film_atoms_near_the_least": 8, "near_means_within_angstrom": 0.35}, "Co–Cl": {"least_angstrom": 2.54, "mean_angstrom": 3.18, "film_atoms": 16, "film_atoms_near_the_least": 6, "near_means_within_angstrom": 0.35}}, "in_the_top_angstrom_of_a_cell_of_the_bare_face": "1 Cl and 1 Na", "area_angstrom2": 87.7, "film_principal_strains": [0.0488, -0.0068], "angle_as_laid_between_film_shortest_in_plane_bond_and_face_shortest_repeat_degrees": 15.8, "k_mesh": [4, 2, 1], "electron_barrier_with_HSE06_edges_eV": 2.4, "ceramic_HSE06_gap_on_its_mesh_eV": 6.65, "barrier_range_over_the_middle_atoms_eV": 0.18, "barrier_definition": "The bulk's HSE06 conduction edge, lined up on the electrostatic potential at the slab's middle atoms, less the slab's r²SCAN+rVV10 Fermi level. The range is the span of those atoms' line-ups. That span is between single sites of a thin, relaxed slab, and isn't the mean's error. In 173 test designs the innermost atoms alone moved the mean by at most about 0.25 eV.", "bulk_HSE06_and_r2SCAN_edges_seconds_on_16_CPUs": 3, "structure_relaxed_by_PET_MAD": {"cell_angstrom": [[3.937, 5.567, 0.0], [-11.81, 5.567, 0.0], [0.0, 0.0, 27.161]], "elements": ["Na", "Na", "Na", "Na", "Cl", "Cl", "Cl", "Cl", "Na", "Na", "Na", "Na", "Cl", "Cl", "Cl", "Cl", "Na", "Na", "Na", "Na", "Cl", "Cl", "Cl", "Cl", "Na", "Na", "Na", "Na", "Cl", "Cl", "Cl", "Cl", "Na", "Na", "Na", "Na", "Cl", "Cl", "Cl", "Cl", "Co", "Co", "Co", "Co", "Co", "Co", "Co", "Co", "Co", "Co", "Co", "Co", "Co", "Co", "Co", "Co", "Co", "Co", "Co", "Co", "Co", "Co", "Co", "Co", "Co", "Co", "Co", "Co", "Co", "Co", "Co", "Co", "Co", "Co", "Co", "Co", "Co", "Co", "Co", "Co", "Co", "Co", "Co", "Co", "Co", "Co", "Co", "Co", "Co", "Co", "Co", "Co", "Co", "Co", "Co", "Co", "Co", "Co", "Co", "Co", "Co", "Co", "Co", "Co"], "positions_angstrom": [[-5.91, 8.356, 5.679], [-5.91, 2.788, 5.679], [1.963, 2.788, 5.679], [-1.974, 2.788, 5.679], [-5.898, 5.567, 5.5], [-1.961, 5.567, 5.5], [-9.835, 5.567, 5.5], [1.975, 5.567, 5.5], [-7.864, 5.57, 7.423], [-3.927, 5.57, 7.423], [-11.8, 5.57, 7.423], [0.01, 5.57, 7.423], [-7.873, 8.351, 7.505], [-3.937, 8.351, 7.505], [-0.0, 2.784, 7.505], [-3.937, 2.784, 7.505], [-5.905, 8.351, 9.481], [-5.905, 2.784, 9.481], [1.968, 2.784, 9.481], [-1.968, 2.784, 9.481], [-5.905, 5.567, 9.481], [-1.968, 5.567, 9.481], [-9.842, 5.567, 9.481], [1.968, 5.567, 9.481], [-7.814, 5.566, 11.477], [-3.906, 5.562, 11.427], [3.91, 5.557, 11.474], [-0.003, 5.55, 11.422], [-7.86, 8.35, 11.464], [-3.909, 8.364, 11.449], [-0.007, 2.752, 11.454], [-3.933, 2.771, 11.429], [-5.87, 8.306, 13.336], [-5.88, 2.8, 13.341], [1.965, 2.8, 13.342], [-1.986, 2.709, 13.334], [-5.69, 5.59, 13.466], [-1.936, 5.528, 13.745], [-9.711, 5.561, 13.753], [1.838, 5.516, 13.434], [-0.982, 4.682, 15.802], [-1.731, 2.262, 15.992], [1.531, 5.411, 15.744], [-2.685, 6.48, 15.799], [-3.489, 3.909, 15.92], [-0.232, 7.178, 15.913], [-5.217, 5.724, 15.756], [-5.904, 3.279, 16.006], [-6.927, 7.507, 15.925], [-7.609, 4.971, 15.916], [-4.422, 8.17, 15.916], [-8.597, 9.182, 15.92], [-9.371, 6.785, 15.812], [-6.152, 9.907, 15.83], [-11.139, 8.478, 15.929], [-11.83, 6.118, 15.923], [-1.311, 6.103, 17.742], [-2.001, 3.728, 17.749], [1.148, 6.743, 17.746], [-3.035, 7.784, 17.741], [-3.775, 5.43, 17.699], [-4.446, 2.968, 17.782], [-5.479, 7.118, 17.727], [-6.203, 4.764, 17.755], [-7.158, 8.925, 17.728], [-7.962, 6.447, 17.742], [-4.746, 9.584, 17.748], [-8.957, 10.624, 17.736], [-9.647, 8.162, 17.717], [-10.393, 5.764, 17.756], [0.421, 4.402, 17.687], [-12.109, 7.487, 17.789], [-0.976, 4.694, 19.657], [-1.714, 2.258, 19.657], [1.485, 5.39, 19.657], [-2.698, 6.434, 19.657], [-3.436, 3.998, 19.657], [-0.237, 7.13, 19.657], [-5.158, 5.738, 19.657], [-5.896, 3.302, 19.657], [-6.88, 7.478, 19.657], [-7.618, 5.042, 19.657], [-4.42, 8.174, 19.657], [-8.603, 9.217, 19.657], [-9.341, 6.782, 19.657], [-6.142, 9.913, 19.657], [-11.063, 8.522, 19.657], [-11.801, 6.086, 19.657], [-1.304, 6.086, 21.661], [-2.042, 3.65, 21.661], [1.157, 6.782, 21.661], [-3.026, 7.826, 21.661], [-3.764, 5.39, 21.661], [-4.502, 2.954, 21.661], [-5.486, 7.13, 21.661], [-6.224, 4.694, 21.661], [-7.208, 8.87, 21.661], [-7.946, 6.434, 21.661], [-4.748, 9.565, 21.661], [-8.931, 10.609, 21.661], [-9.669, 8.174, 21.661], [-10.407, 5.738, 21.661], [0.419, 4.346, 21.661], [-12.129, 7.478, 21.661]]}, "structure_relaxed_by_DFT": {"cell_angstrom": [[3.937, 5.567, 0.0], [-11.81, 5.567, 0.0], [0.0, 0.0, 27.161]], "elements": ["Na", "Na", "Na", "Na", "Cl", "Cl", "Cl", "Cl", "Na", "Na", "Na", "Na", "Cl", "Cl", "Cl", "Cl", "Na", "Na", "Na", "Na", "Cl", "Cl", "Cl", "Cl", "Na", "Na", "Na", "Na", "Cl", "Cl", "Cl", "Cl", "Na", "Na", "Na", "Na", "Cl", "Cl", "Cl", "Cl", "Co", "Co", "Co", "Co", "Co", "Co", "Co", "Co", "Co", "Co", "Co", "Co", "Co", "Co", "Co", "Co", "Co", "Co", "Co", "Co", "Co", "Co", "Co", "Co", "Co", "Co", "Co", "Co", "Co", "Co", "Co", "Co", "Co", "Co", "Co", "Co", "Co", "Co", "Co", "Co", "Co", "Co", "Co", "Co", "Co", "Co", "Co", "Co", "Co", "Co", "Co", "Co", "Co", "Co", "Co", "Co", "Co", "Co", "Co", "Co", "Co", "Co", "Co", "Co"], "positions_angstrom": [[-5.91, 8.356, 5.679], [-5.91, 2.788, 5.679], [1.963, 2.788, 5.679], [-1.974, 2.788, 5.679], [-5.898, 5.567, 5.5], [-1.961, 5.567, 5.5], [-9.835, 5.567, 5.5], [1.975, 5.567, 5.5], [-7.864, 5.57, 7.423], [-3.927, 5.57, 7.423], [-11.8, 5.57, 7.423], [0.01, 5.57, 7.423], [-7.873, 8.351, 7.505], [-3.937, 8.351, 7.505], [-0.0, 2.784, 7.505], [-3.937, 2.784, 7.505], [-5.905, 8.351, 9.481], [-5.905, 2.784, 9.481], [1.968, 2.784, 9.481], [-1.968, 2.784, 9.481], [-5.905, 5.567, 9.481], [-1.968, 5.567, 9.481], [-9.842, 5.567, 9.481], [1.968, 5.567, 9.481], [-7.872, 5.572, 11.459], [-3.917, 5.571, 11.431], [3.939, 5.568, 11.442], [-0.006, 5.571, 11.414], [-7.87, 8.351, 11.421], [-3.932, 8.362, 11.412], [-0.005, 2.781, 11.407], [-3.934, 2.789, 11.403], [-5.887, 8.319, 13.275], [-5.899, 2.804, 13.263], [1.955, 2.832, 13.266], [-1.974, 2.772, 13.267], [-5.848, 5.571, 13.335], [-1.95, 5.58, 13.455], [-9.857, 5.578, 13.497], [1.929, 5.567, 13.313], [-1.0, 4.678, 15.852], [-1.698, 2.276, 16.031], [1.512, 5.412, 15.808], [-2.699, 6.434, 15.82], [-3.463, 3.991, 15.956], [-0.198, 7.156, 15.946], [-5.221, 5.729, 15.833], [-5.9, 3.277, 16.033], [-6.897, 7.497, 15.985], [-7.619, 5.006, 15.967], [-4.405, 8.15, 15.992], [-8.604, 9.214, 15.971], [-9.331, 6.792, 15.86], [-6.116, 9.922, 15.858], [-11.087, 8.541, 15.988], [-11.81, 6.115, 15.94], [-1.3, 6.143, 17.781], [-2.004, 3.732, 17.855], [1.175, 6.81, 17.844], [-2.999, 7.867, 17.878], [-3.753, 5.474, 17.783], [-4.452, 3.016, 17.879], [-5.478, 7.157, 17.843], [-6.186, 4.764, 17.846], [-7.166, 8.946, 17.847], [-7.942, 6.482, 17.839], [-4.735, 9.615, 17.848], [-8.921, 10.675, 17.819], [-9.638, 8.222, 17.851], [-10.379, 5.794, 17.79], [0.445, 4.433, 17.811], [-12.092, 7.528, 17.882], [-0.998, 4.674, 19.867], [-1.736, 2.238, 19.867], [1.462, 5.37, 19.867], [-2.72, 6.413, 19.867], [-3.458, 3.978, 19.867], [-0.26, 7.109, 19.867], [-5.18, 5.718, 19.867], [-5.919, 3.282, 19.867], [-6.903, 7.457, 19.867], [-7.641, 5.022, 19.867], [-4.442, 8.153, 19.867], [-8.625, 9.197, 19.867], [-9.363, 6.761, 19.867], [-6.165, 9.893, 19.867], [-11.085, 8.501, 19.867], [-11.824, 6.066, 19.867], [-1.326, 6.066, 21.87], [-2.064, 3.63, 21.87], [1.134, 6.761, 21.87], [-3.048, 7.805, 21.87], [-3.786, 5.37, 21.87], [-4.524, 2.934, 21.87], [-5.509, 7.109, 21.87], [-6.247, 4.674, 21.87], [-7.231, 8.849, 21.87], [-7.969, 6.414, 21.87], [-4.77, 9.545, 21.87], [-8.953, 10.589, 21.87], [-9.691, 8.153, 21.87], [-10.429, 5.718, 21.87], [0.396, 4.326, 21.87], [-12.152, 7.457, 21.87]]}, "run_times": ["search of a film's placings with PET-MAD (104 atoms): 96 s on 16 vCPUs (AMD EPYC).", "r²SCAN+rVV10 relaxation of a slab (104 atoms): 551 s on 60 vCPUs (Intel Xeon).", "r²SCAN+rVV10 relaxation of a slab, 4 runs (40 to 64 atoms): 26 to 690 s each on 16 vCPUs (AMD EPYC).", "r²SCAN+rVV10 levels of a slab (104 atoms): 142 s on 60 vCPUs (Intel Xeon)."]}